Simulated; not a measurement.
{"subject": "Diffusion of S along the Σ3 (110) twist boundary of Mo (bcc)", "series": ["Solutes and the host's own atoms diffusing along the Σ3 (110) twist boundary of Mo (bcc), in which the moving element changes", "Diffusion of S along grain boundaries of Mo (bcc), in which the boundary changes", "Diffusion of S along the Σ3 (110) twist boundary of metals, in which the host changes"], "method": "Plane-wave PAW r²SCAN, at a cutoff of 450 eV, with no spin–orbit coupling, zero-point energy, tunnelling or entropy. The periodic cell has 156 sites and one defect, 9.5 Å from its images. Its size is fixed, as are the atoms at its second boundary, 15.6 Å away on one side and 13.5 Å on the other side. The perfect crystal's cell has 128 sites, and meshes that are about as dense. A learned potential proposed the defect's forms and the hops between them, some of several atoms at once, within about 4.5 Å of the boundary. An optimiser of ours then relaxed on r²SCAN's forces the forms that might be lowest, and the forms and saddles of the lowest routes, aiming at 0.03 eV/Å, on 4 k-points and with a Gaussian smearing of 0.25 eV. Those runs had no spin. Hops in which atoms pass from site to site in a ring round the cell were left out. Each relaxed hop was traced from end to end, in steps that move no atom by more than about 1 Å, so a short one may have no points but its ends and its top. No frequencies were calculated. Each energy is a single point on 23 k-points, with a search for lower electronic states, extrapolated from a smearing of 0.15 eV. There the program solves a few k-points and interpolates to the rest, and the search's trials take a coarser mesh. The other methods are such single points on r²SCAN's deciding structures, on 23 k-points, scaled to their own volume of Mo: PBEsol (300 eV, lengths × 0.9932) and RPBE (300 eV, lengths × 1.008). Lengths, charges and moments are r²SCAN's. A route is a chain of hops that carries S on without end, at least partly along the named direction, and its migration barrier is its highest point over that defect's lowest form. A guest and its vacancy or extra atom travel together, within about half the cell's width, so routes on which they part are left out. Each activation energy counts from the lowest state in its own cell, so where the boundary binds the mover it can have a higher one than the crystal and still carry more. An activation energy adds the cost of forming that defect from the lowest state of S in the same cell, with the host's atoms taken from or given to the perfect crystal.", "known_errors": "In random cases without a gap, a second search, twice as hard and on another potential, changed the easiest direction's value by 0.03 eV on average (2% of the mean value), and by over 0.1 eV in 4 of 32, and the other direction's by 0.02 eV on average (1% of the mean value), and by over 0.1 eV in 3 of 32. In tests, mostly of metals' grain boundaries, a new search in a cell of about twice the area changed the easiest direction's value by 0.15 eV on average (8% of the mean value), and by over 0.1 eV in 7 of 12, and the other direction's by 0.13 eV on average (6% of the mean value), and by over 0.1 eV in 3 of 11. One ordered boundary or interface at 0 K isn't a real one, which is more disordered and has many routes.", "lab_check": "This sort missed its lab check, of activation energies in metals. Differences between guests in one metal were off by 0.41 eV, or 148% of their measured size. Differences between metals' self-diffusion were off by 0.50 eV, or 54% of their measured size. Most guests' measurements are of the triple product, which includes segregation, and were compared with the route's top over the guest in the perfect crystal. The median of three of our higher-energy boundaries stood for a polycrystal. Each was taken in its easiest direction, though a real polycrystal needs the harder ones too.", "clean_boundary": {"method": "r²SCAN", "crystal": "bcc", "sigma": 3, "disorientation_deg": 60.0, "energy_J_m2": 0.673, "excess_volume_A": 0.07, "work_of_separation_J_m2": 5.39, "roomiest_hole_radius_A": 1.93, "roomiest_hole_radius_in_the_bulk_A": 1.76, "repeat_in_coincidence_cells": 1, "found_by": "A search of 2,604 trials on interatomic potentials, ranked by the learned PET-MAD, varied the grains' slide, the boundary's number of atoms and its repeat, at the crystal's composition. r²SCAN relaxed the lowest candidates, and this is the lowest of those that ended soundly, or the simplest that ties with it."}, "doubts": ["Some of these results are doubtful; see the notes after them."], "in_the_perfect_crystal": [{"defect": "S on a site", "searched": {"PET-MAD": {"starts": 5, "forms": 1}, "r²SCAN": {"forms": 1}}, "forms": [{"form": "A", "S": {"neighbours_A": {"Mo": [2.55, 2.57, 2.59, 2.61, 2.82, 2.85, 2.87, 2.9, 2.97, 3.16, 3.17]}, "next_atom_beyond_those_A": 3.2, "Voronoi_volume_A3": 15.5, "from_the_nearest_Mo_site_A": 0.23, "Bader_charge_e": -1.05}, "over_the_lowest_form_eV": {"r²SCAN": 0.0}}], "lowest_form_over_the_lowest_state_of_S_here_eV": {"r²SCAN": 0.0, "PBEsol": 0.0, "RPBE": 0.0}}, {"defect": "S in place of Mo, with one Mo vacancy", "not_calculated": "The learned potential put this defect's forms, and any routes that it found, over 1 eV above another's."}, {"defect": "S as an interstitial, or on a site beside an interstitial Mo atom", "searched": {"PET-MAD": {"starts": 35, "forms": 1, "paths": 18}, "r²SCAN": {"forms": 1, "paths": 1}}, "forms": [{"form": "A", "S": {"neighbours_A": {"Mo": [2.14, 2.14, 2.3, 2.3, 2.3, 2.3]}, "next_atom_beyond_those_A": 3.56, "Voronoi_volume_A3": 11.3, "from_the_nearest_Mo_site_A": 1.57, "Bader_charge_e": -1.26}, "over_the_lowest_form_eV": {"r²SCAN": 0.0}}], "lowest_form_over_the_lowest_state_of_S_here_eV": {"r²SCAN": 2.59, "PBEsol": 2.84, "RPBE": 2.5}, "main_hops": [{"hop": 1, "between_forms": ["A", "A"], "atoms_that_move_A": [["S", 1.58]], "S_at_the_top": {"neighbours_A": {"Mo": [2.15, 2.15, 2.18, 2.23]}, "next_atom_beyond_those_A": 2.58, "Voronoi_volume_A3": 12.0, "Bader_charge_e": -1.17}, "top_over_its_two_ends_eV": {"r²SCAN": [0.31, 0.31]}, "top_over_the_lowest_form_eV": {"r²SCAN": 0.31}}], "lowest_route_in_any_direction": {"hops_in_a_repeat": 2, "repeat_A": 3.15, "highest_hop": 1, "migration_barrier_eV": {"r²SCAN": 0.31, "PBEsol": 0.27, "RPBE": 0.25}}}], "at_the_boundary": [{"defect": "S on a site", "searched": {"PET-MAD": {"starts": 28, "forms": 13}, "r²SCAN": {"forms": 3}}, "forms": [{"form": "A", "S": {"height_A": 1.31, "neighbours_A": {"Mo": [2.52, 2.55, 2.55, 2.57, 2.7, 2.84, 2.85, 2.85, 2.95, 3.17]}, "next_atom_beyond_those_A": 3.21, "Voronoi_volume_A3": 15.1, "from_the_nearest_Mo_site_A": 0.18, "Bader_charge_e": -1.09}, "over_the_lowest_form_eV": {"r²SCAN": 0.0}}, {"form": "B", "S": {"height_A": 1.32, "neighbours_A": {"Mo": [2.52, 2.52, 2.59, 2.59, 2.72, 2.77, 2.87, 2.9, 2.96, 3.15]}, "next_atom_beyond_those_A": 3.16, "Voronoi_volume_A3": 15.1, "from_the_nearest_Mo_site_A": 0.19, "Bader_charge_e": -1.09}, "over_the_lowest_form_eV": {"r²SCAN": 0.04}}, {"form": "C", "S": {"height_A": 1.26, "neighbours_A": {"Mo": [2.51, 2.53, 2.55, 2.64, 2.72, 2.77, 2.81, 2.88, 2.98, 3.08]}, "next_atom_beyond_those_A": 3.16, "Voronoi_volume_A3": 15.2, "from_the_nearest_Mo_site_A": 0.29, "Bader_charge_e": -1.09}, "over_the_lowest_form_eV": {"r²SCAN": 0.06}}], "lowest_form_over_the_lowest_state_of_S_here_eV": {"r²SCAN": 0.0, "PBEsol": 0.0, "RPBE": 0.0}}, {"defect": "S in place of Mo, with one Mo vacancy", "searched": {"PET-MAD": {"starts": 292, "forms": 295, "paths": 952}, "r²SCAN": {"forms": 33, "paths": 35, "further_tops_looked_at": 24}}, "forms": [{"form": "A", "S": {"height_A": 0.8, "neighbours_A": {"Mo": [2.48, 2.51, 2.51, 2.66, 2.69, 2.77, 2.93]}, "next_atom_beyond_those_A": 3.26, "Voronoi_volume_A3": 18.3, "from_the_nearest_Mo_site_A": 1.35, "Bader_charge_e": -1.02}, "emptiest_Mo_site_before_it_was_emptied": {"height_A": 1.17, "neighbours_A": {"Mo": [2.7, 2.7, 2.7, 2.71, 2.73, 2.73, 2.74, 2.77, 3.13, 3.14, 3.15, 3.16, 3.22]}, "next_atom_beyond_those_A": 3.8, "Voronoi_volume_A3": 15.8}, "nearest_atom_to_that_site_now_A": 1.5, "S_to_that_A": 1.5, "over_the_lowest_form_eV": {"r²SCAN": 0.0}}, {"form": "B", "S": {"height_A": 0.81, "neighbours_A": {"Mo": [2.48, 2.51, 2.51, 2.64, 2.7, 2.75, 2.93]}, "next_atom_beyond_those_A": 3.29, "Voronoi_volume_A3": 18.3, "from_the_nearest_Mo_site_A": 1.28, "Bader_charge_e": -1.02}, "emptiest_Mo_site_before_it_was_emptied": {"height_A": 1.18, "neighbours_A": {"Mo": [2.7, 2.7, 2.7, 2.71, 2.73, 2.73, 2.75, 2.8, 3.12, 3.14, 3.14, 3.15, 3.16]}, "next_atom_beyond_those_A": 3.79, "Voronoi_volume_A3": 15.8}, "nearest_atom_to_that_site_now_A": 1.57, "S_to_that_A": 1.57, "over_the_lowest_form_eV": {"r²SCAN": 0.04}}, {"form": "C", "S": {"height_A": 0.85, "neighbours_A": {"Mo": [2.48, 2.51, 2.51, 2.64, 2.7, 2.75, 2.94]}, "next_atom_beyond_those_A": 3.3, "Voronoi_volume_A3": 18.3, "from_the_nearest_Mo_site_A": 1.29, "Bader_charge_e": -1.02}, "emptiest_Mo_site_before_it_was_emptied": {"height_A": 1.19, "neighbours_A": {"Mo": [2.7, 2.7, 2.71, 2.71, 2.73, 2.73, 2.75, 2.8, 3.12, 3.14, 3.14, 3.15, 3.16]}, "next_atom_beyond_those_A": 3.8, "Voronoi_volume_A3": 15.8}, "nearest_atom_to_that_site_now_A": 1.55, "S_to_that_A": 1.55, "over_the_lowest_form_eV": {"r²SCAN": 0.06}}, {"form": "D", "S": {"height_A": 1.0, "neighbours_A": {"Mo": [2.49, 2.54, 2.6, 2.69, 2.72, 2.76, 2.92, 2.97]}, "next_atom_beyond_those_A": 3.25, "Voronoi_volume_A3": 17.9, "from_the_nearest_Mo_site_A": 0.78, "Bader_charge_e": -1.03}, "emptiest_Mo_site_before_it_was_emptied": {"height_A": 1.19, "neighbours_A": {"Mo": [2.7, 2.71, 2.71, 2.71, 2.73, 2.73, 2.74, 2.77, 3.13, 3.14, 3.15, 3.16, 3.22]}, "next_atom_beyond_those_A": 3.79, "Voronoi_volume_A3": 15.8}, "nearest_atom_to_that_site_now_A": 1.97, "S_to_that_A": 1.97, "over_the_lowest_form_eV": {"r²SCAN": 0.24}}, {"form": "E", "S": {"height_A": 1.07, "neighbours_A": {"Mo": [2.4, 2.42, 2.43, 2.51, 2.63]}, "next_atom_beyond_those_A": 2.98, "Voronoi_volume_A3": 15.7, "from_the_nearest_Mo_site_A": 0.51, "Bader_charge_e": -1.1}, "emptiest_Mo_site_before_it_was_emptied": {"height_A": 1.19, "neighbours_A": {"Mo": [2.7, 2.7, 2.71, 2.71, 2.73, 2.73, 2.75, 2.8, 3.12, 3.14, 3.14, 3.15, 3.16]}, "next_atom_beyond_those_A": 3.8, "Voronoi_volume_A3": 15.8}, "nearest_atom_to_that_site_now_A": 2.55, "S_to_that_A": 2.66, "over_the_lowest_form_eV": {"r²SCAN": 0.44}}, {"form": "F", "S": {"height_A": 0.03, "neighbours_A": {"Mo": [2.49, 2.5, 2.56, 2.57, 2.64, 2.67]}, "next_atom_beyond_those_A": 3.41, "Voronoi_volume_A3": 18.8, "from_the_nearest_Mo_site_A": 1.47, "Bader_charge_e": -1.01}, "emptiest_Mo_site_before_it_was_emptied": {"height_A": 1.17, "neighbours_A": {"Mo": [2.7, 2.7, 2.7, 2.71, 2.73, 2.73, 2.74, 2.77, 3.13, 3.14, 3.15, 3.16, 3.22]}, "next_atom_beyond_those_A": 3.8, "Voronoi_volume_A3": 15.8}, "nearest_atom_to_that_site_now_A": 1.53, "S_to_that_A": 1.53, "over_the_lowest_form_eV": {"r²SCAN": 0.5}}, {"form": "G", "S": {"height_A": 0.99, "neighbours_A": {"Mo": [2.4, 2.42, 2.62, 2.64, 2.8, 2.85, 2.9, 2.92]}, "next_atom_beyond_those_A": 3.08, "Voronoi_volume_A3": 15.5, "from_the_nearest_Mo_site_A": 0.46, "Bader_charge_e": -1.09}, "emptiest_Mo_site_before_it_was_emptied": {"height_A": 1.17, "neighbours_A": {"Mo": [2.7, 2.7, 2.7, 2.71, 2.73, 2.73, 2.74, 2.77, 3.13, 3.14, 3.15, 3.16, 3.22]}, "next_atom_beyond_those_A": 3.8, "Voronoi_volume_A3": 15.8}, "nearest_atom_to_that_site_now_A": 2.54, "S_to_that_A": 3.35, "over_the_lowest_form_eV": {"r²SCAN": 1.05}}], "lowest_form_over_the_lowest_state_of_S_here_eV": {"r²SCAN": 1.65, "PBEsol": 1.91, "RPBE": 1.57}, "main_hops": [{"hop": 1, "between_forms": ["E", "D"], "atoms_that_move_A": [["Mo", 2.55], ["S", 1.74]], "S_at_the_top": {"height_A": 1.14, "neighbours_A": {"Mo": [2.41, 2.49, 2.54, 2.61, 2.7, 2.72, 2.82, 2.83, 3.03]}, "next_atom_beyond_those_A": 3.44, "Voronoi_volume_A3": 15.6, "Bader_charge_e": -1.11}, "top_over_its_two_ends_eV": {"r²SCAN": [0.92, 1.13]}, "top_over_the_lowest_form_eV": {"r²SCAN": 1.36}}, {"hop": 2, "between_forms": ["one that isn't listed", "one that isn't listed"], "atoms_that_move_A": [["Mo", 2.82], ["S", 1.26]], "S_at_the_top": {"height_A": 0.89, "neighbours_A": {"Mo": [2.44, 2.46, 2.51, 2.54, 2.62, 2.74, 2.76]}, "next_atom_beyond_those_A": 3.06, "Voronoi_volume_A3": 15.1, "Bader_charge_e": -1.1}, "top_over_the_lowest_form_eV": {"r²SCAN": 1.79}}, {"hop": 3, "between_forms": ["C", "G"], "atoms_that_move_A": [["Mo", 2.36], ["S", 0.85]], "S_at_the_top": {"height_A": 1.07, "neighbours_A": {"Mo": [2.44, 2.46, 2.54, 2.63, 2.74, 2.91, 2.92, 2.92]}, "next_atom_beyond_those_A": 3.1, "Voronoi_volume_A3": 16.0, "Bader_charge_e": -1.07}, "top_over_its_two_ends_eV": {"r²SCAN": [1.74, 0.75]}, "top_over_the_lowest_form_eV": {"r²SCAN": 1.8}}, {"hop": 4, "between_forms": ["one that isn't listed", "one that isn't listed"], "atoms_that_move_A": [["Mo", 2.62]], "Mo_at_the_top": {"height_A": 0.99, "neighbours_A": {"S": [2.49], "Mo": [2.64, 2.65, 2.71, 2.72, 2.82, 3.0]}, "next_atom_beyond_those_A": 3.25, "Voronoi_volume_A3": 18.7, "Bader_charge_e": 0.22}, "top_over_the_lowest_form_eV": {"r²SCAN": 1.8}}, {"hop": 5, "between_forms": ["F", "G"], "atoms_that_move_A": [["Mo", 2.67], ["S", 1.12]], "S_at_the_top": {"height_A": 0.58, "neighbours_A": {"Mo": [2.41, 2.5, 2.54, 2.58, 2.68, 2.93, 2.95, 3.0, 3.03]}, "next_atom_beyond_those_A": 3.46, "Voronoi_volume_A3": 16.3, "Bader_charge_e": -1.06}, "top_over_its_two_ends_eV": {"r²SCAN": [1.34, 0.78]}, "top_over_the_lowest_form_eV": {"r²SCAN": 1.83}}], "lowest_route_along_[1-12]": {"hops_in_a_repeat": 14, "repeat_A": {"[1-12]": 7.72, "[1-1-1]": 2.73}, "highest_hop": 5, "migration_barrier_eV": {"r²SCAN": 1.83, "PBEsol": 1.57, "RPBE": 1.56}}, "lowest_route_along_[1-1-1]": {"hops_in_a_repeat": 3, "repeat_A": {"[1-12]": 0.0, "[1-1-1]": 2.73}, "highest_hop": 1, "migration_barrier_eV": {"r²SCAN": 1.36, "PBEsol": 1.15, "RPBE": 1.19}}}, {"defect": "S as an interstitial, or on a site beside an interstitial Mo atom", "searched": {"PET-MAD": {"starts": 256, "forms": 48, "paths": 754}, "r²SCAN": {"forms": 10, "paths": 13, "further_tops_looked_at": 9}}, "forms": [{"form": "A", "S": {"height_A": 0.32, "neighbours_A": {"Mo": [2.18, 2.21, 2.23, 2.31, 2.38, 2.48]}, "next_atom_beyond_those_A": 2.97, "Voronoi_volume_A3": 11.7, "from_the_nearest_Mo_site_A": 1.64, "Bader_charge_e": -1.29}, "over_the_lowest_form_eV": {"r²SCAN": 0.0}}, {"form": "B", "S": {"height_A": 0.35, "neighbours_A": {"Mo": [2.19, 2.21, 2.23, 2.32, 2.38, 2.47]}, "next_atom_beyond_those_A": 2.97, "Voronoi_volume_A3": 11.7, "from_the_nearest_Mo_site_A": 1.64, "Bader_charge_e": -1.29}, "over_the_lowest_form_eV": {"r²SCAN": 0.02}}, {"form": "C", "S": {"height_A": 0.33, "neighbours_A": {"Mo": [2.18, 2.22, 2.22, 2.33, 2.37, 2.49]}, "next_atom_beyond_those_A": 2.96, "Voronoi_volume_A3": 11.7, "from_the_nearest_Mo_site_A": 1.62, "Bader_charge_e": -1.28}, "over_the_lowest_form_eV": {"r²SCAN": 0.06}}, {"form": "D", "S": {"height_A": 0.35, "neighbours_A": {"Mo": [2.18, 2.22, 2.22, 2.33, 2.36, 2.48]}, "next_atom_beyond_those_A": 2.97, "Voronoi_volume_A3": 11.7, "from_the_nearest_Mo_site_A": 1.63, "Bader_charge_e": -1.28}, "over_the_lowest_form_eV": {"r²SCAN": 0.09}}, {"form": "E", "S": {"height_A": 1.11, "neighbours_A": {"Mo": [2.19, 2.19, 2.31, 2.31, 2.31, 2.32]}, "next_atom_beyond_those_A": 3.55, "Voronoi_volume_A3": 11.7, "from_the_nearest_Mo_site_A": 1.56, "Bader_charge_e": -1.26}, "over_the_lowest_form_eV": {"r²SCAN": 0.76}}], "lowest_form_over_the_lowest_state_of_S_here_eV": {"r²SCAN": 0.92, "PBEsol": 1.09, "RPBE": 0.86}, "main_hops": [{"hop": 1, "between_forms": ["D", "E"], "atoms_that_move_A": [["S", 2.07]], "S_at_the_top": {"height_A": 0.16, "neighbours_A": {"Mo": [2.16, 2.19, 2.23, 2.27, 2.33]}, "next_atom_beyond_those_A": 2.69, "Voronoi_volume_A3": 12.0, "Bader_charge_e": -1.23}, "top_over_its_two_ends_eV": {"r²SCAN": [1.35, 0.67]}, "top_over_the_lowest_form_eV": {"r²SCAN": 1.44}}, {"hop": 2, "between_forms": ["C", "one that isn't listed"], "atoms_that_move_A": [["S", 2.05]], "S_at_the_top": {"height_A": 0.2, "neighbours_A": {"Mo": [2.17, 2.19, 2.23, 2.27, 2.34]}, "next_atom_beyond_those_A": 2.69, "Voronoi_volume_A3": 12.0, "Bader_charge_e": -1.23}, "top_over_the_lowest_form_eV": {"r²SCAN": 1.44}}, {"hop": 3, "between_forms": ["A", "C"], "atoms_that_move_A": [["S", 2.85]], "S_at_the_top": {"height_A": 0.02, "neighbours_A": {"Mo": [2.15, 2.18, 2.2, 2.29, 2.45]}, "next_atom_beyond_those_A": 2.88, "Voronoi_volume_A3": 12.4, "Bader_charge_e": -1.18}, "top_over_its_two_ends_eV": {"r²SCAN": [1.61, 1.55]}, "top_over_the_lowest_form_eV": {"r²SCAN": 1.61}}], "lowest_route_along_[1-12]": {"hops_in_a_repeat": 8, "repeat_A": {"[1-12]": 7.72, "[1-1-1]": 0.0}, "highest_hop": 2, "migration_barrier_eV": {"r²SCAN": 1.44, "PBEsol": 1.46, "RPBE": 1.35}}, "lowest_route_along_[1-1-1]": {"hops_in_a_repeat": 4, "repeat_A": {"[1-12]": 0.0, "[1-1-1]": 2.73}, "highest_hop": 3, "migration_barrier_eV": {"r²SCAN": 1.61, "PBEsol": 1.65, "RPBE": 1.51}}}], "result": {"in the perfect crystal": {"carried_in_r²SCAN_by": "S as an interstitial, or on a site beside an interstitial Mo atom", "activation_energy_eV": {"r²SCAN": 2.89, "PBEsol": 3.12, "RPBE": 2.75}}, "along [1-12]": {"carried_in_r²SCAN_by": "S as an interstitial, or on a site beside an interstitial Mo atom", "activation_energy_eV": {"r²SCAN": 2.36, "PBEsol": 2.55, "RPBE": 2.22}}, "along [1-1-1]": {"carried_in_r²SCAN_by": "S as an interstitial, or on a site beside an interstitial Mo atom", "activation_energy_eV": {"r²SCAN": 2.53, "PBEsol": 2.74, "RPBE": 2.37}}, "segregation_energy_eV_negative_if_bound": {"r²SCAN": -0.63, "PBEsol": -0.53, "RPBE": -0.52}, "easiest_top_over_the_lowest_state_in_the_perfect_crystal_eV": {"r²SCAN": 1.73, "PBEsol": 2.02, "RPBE": 1.69}, "easiest_direction_less_the_perfect_crystal_eV": {"r²SCAN": -0.53, "PBEsol": -0.57, "RPBE": -0.53}, "agreement": "The methods agree on the sign. In r²SCAN, PBEsol and RPBE the activation energy is lower along the boundary. They span 0.04 eV, or 7% of the largest.", "with_the_segregation_energy_counted": {"about": "That difference plus the segregation energy is the change in the activation energy of the flux of S, while it's dilute and in equilibrium with the perfect crystal. A strongly bound one soon fills its sites, and then gains less.", "easiest_direction_less_the_perfect_crystal_eV": {"r²SCAN": -1.16, "PBEsol": -1.1, "RPBE": -1.05}, "agreement": "The methods agree on the sign. In r²SCAN, PBEsol and RPBE that flux has a lower activation energy along the boundary. They span 0.11 eV, or 9% of the largest."}, "log10_rates": {"about": "The common logarithm of (kT/h) exp(−E/kT), per second, with that activation energy as E. The prefactor is assumed, and entropies and correlation are left out, so it may be off by a few powers of ten.", "at_100_C": {"easiest direction": {"r²SCAN": -19.0, "PBEsol": -21.5, "RPBE": -17.1, "spread": 4.4}, "perfect crystal": {"r²SCAN": -26.1, "PBEsol": -29.2, "RPBE": -24.3, "spread": 4.9}}, "at_400_C": {"easiest direction": {"r²SCAN": -4.5, "PBEsol": -5.9, "RPBE": -3.5, "spread": 2.4}, "perfect crystal": {"r²SCAN": -8.5, "PBEsol": -10.2, "RPBE": -7.4, "spread": 2.8}}}}, "structures": {"of": "S as an interstitial, or on a site beside an interstitial Mo atom, at the boundary, relaxed in r²SCAN", "cell_A": [[7.7178, 5.4573, 0.0], [-7.7178, 5.4573, 0.0], [-1.2939, -1.0299, 29.1011]], "boundary_at_z_A": 14.55, "symbols": "Mo Mo Mo Mo Mo Mo Mo Mo Mo Mo Mo Mo Mo Mo Mo Mo Mo Mo Mo Mo Mo Mo Mo Mo Mo Mo Mo Mo Mo Mo Mo Mo Mo Mo Mo Mo Mo Mo Mo Mo Mo Mo Mo Mo Mo Mo Mo Mo Mo Mo Mo Mo Mo Mo Mo Mo Mo Mo Mo Mo Mo Mo Mo Mo Mo Mo Mo Mo Mo Mo Mo Mo Mo Mo Mo Mo Mo Mo Mo Mo Mo Mo Mo Mo Mo Mo Mo Mo Mo Mo Mo Mo Mo Mo Mo Mo Mo Mo Mo Mo Mo Mo Mo Mo Mo Mo Mo Mo Mo Mo Mo Mo Mo Mo Mo Mo Mo Mo Mo Mo Mo Mo Mo Mo Mo Mo Mo Mo Mo Mo Mo Mo Mo Mo Mo Mo Mo Mo Mo Mo Mo Mo Mo Mo Mo Mo Mo Mo Mo Mo Mo Mo Mo Mo Mo Mo S", "lowest_form_A": [[3.86, 1.38, 0.01], [6.44, 2.28, 0.08], [1.28, 0.44, 0.08], [3.84, 1.32, 26.81], [1.29, -0.52, 26.82], [6.42, 0.38, 26.88], [3.86, 4.11, 0.01], [6.44, 5.01, 0.08], [1.28, 3.16, 0.08], [3.84, 4.05, 26.81], [1.29, 2.2, 26.82], [6.42, 3.11, 26.88], [3.86, 6.83, 0.01], [6.44, 7.74, 0.08], [1.28, 5.89, 0.08], [3.84, 6.77, 26.81], [1.29, 4.93, 26.82], [6.42, 5.84, 26.88], [3.86, 9.56, 0.01], [6.44, 10.47, 0.08], [1.28, 8.62, 0.08], [3.84, 9.5, 26.81], [1.29, 7.66, 26.82], [6.42, 8.56, 26.88], [5.14, 0.46, 2.26], [2.57, 2.29, 2.26], [-0.01, 1.38, 2.28], [3.85, 1.39, 4.47], [1.28, 0.47, 4.48], [6.42, 2.3, 4.48], [5.12, 0.49, 6.7], [-0.02, 1.4, 6.7], [2.56, 2.31, 6.7], [1.26, 0.49, 8.91], [6.41, 2.32, 8.93], [3.84, 1.4, 8.92], [-0.04, 1.41, 11.13], [2.49, 2.36, 11.04], [5.11, 0.51, 11.16], [6.7, -0.57, 13.27], [1.18, 0.46, 13.36], [3.46, 1.67, 13.23], [0.01, 1.27, 15.7], [5.2, -0.74, 15.98], [2.58, 0.35, 15.74], [6.43, 0.37, 18.0], [1.29, -0.55, 17.95], [3.86, 1.25, 17.98], [0.0, 1.26, 20.19], [2.56, 0.36, 20.2], [5.14, -0.55, 20.2], [1.28, -0.54, 22.41], [3.86, 1.28, 22.42], [6.43, 0.37, 22.42], [2.56, 0.38, 24.62], [-0.01, 1.29, 24.63], [5.14, -0.53, 24.63], [5.14, 3.19, 2.26], [2.57, 5.02, 2.26], [-0.01, 4.1, 2.28], [3.85, 4.12, 4.47], [1.28, 3.2, 4.48], [6.42, 5.03, 4.48], [5.12, 3.22, 6.7], [-0.02, 4.13, 6.7], [2.56, 5.04, 6.7], [1.26, 3.23, 8.89], [6.41, 5.04, 8.93], [3.84, 4.15, 8.91], [0.0, 4.13, 11.07], [2.56, 5.07, 11.15], [5.11, 3.24, 11.15], [6.45, 2.4, 13.33], [1.24, 3.23, 13.38], [3.85, 4.25, 13.42], [0.04, 3.97, 15.75], [5.08, 2.3, 15.84], [2.55, 3.09, 15.78], [6.43, 3.1, 17.98], [1.29, 2.16, 17.98], [3.84, 4.0, 18.0], [-0.0, 4.0, 20.19], [2.57, 3.08, 20.19], [5.14, 2.19, 20.2], [1.28, 2.19, 22.42], [3.86, 4.01, 22.42], [6.43, 3.1, 22.42], [2.57, 3.11, 24.62], [-0.01, 4.02, 24.63], [5.14, 2.2, 24.63], [5.14, 5.92, 2.26], [2.57, 7.75, 2.26], [-0.01, 6.83, 2.28], [3.85, 6.84, 4.48], [1.28, 5.93, 4.48], [6.42, 7.76, 4.48], [5.12, 5.95, 6.7], [-0.02, 6.86, 6.71], [2.56, 7.77, 6.7], [1.27, 5.97, 8.91], [6.4, 7.77, 8.91], [3.84, 6.87, 8.93], [-0.02, 6.87, 11.15], [2.56, 7.8, 11.16], [5.12, 5.97, 11.14], [6.41, 5.08, 13.36], [1.32, 6.0, 13.38], [3.84, 6.89, 13.42], [-0.01, 6.7, 15.7], [5.13, 4.93, 15.76], [2.57, 5.8, 15.78], [6.44, 5.8, 17.97], [1.28, 4.91, 17.99], [3.85, 6.71, 17.98], [-0.0, 6.73, 20.19], [2.56, 5.82, 20.19], [5.14, 4.91, 20.19], [1.28, 4.91, 22.42], [3.86, 6.74, 22.42], [6.43, 5.83, 22.42], [2.56, 5.84, 24.62], [-0.01, 6.75, 24.63], [5.14, 4.92, 24.63], [5.14, 8.65, 2.26], [2.57, 10.48, 2.26], [-0.01, 9.56, 2.28], [3.85, 9.57, 4.47], [1.28, 8.66, 4.48], [6.42, 10.49, 4.48], [5.12, 8.68, 6.7], [-0.02, 9.58, 6.7], [2.56, 10.49, 6.7], [1.26, 8.68, 8.93], [6.4, 10.51, 8.93], [3.84, 9.6, 8.94], [-0.03, 9.6, 11.13], [2.54, 10.52, 11.15], [5.12, 8.7, 11.16], [6.41, 7.74, 13.37], [1.27, 8.69, 13.38], [3.84, 9.59, 13.43], [-0.02, 9.45, 15.69], [5.14, 7.59, 15.76], [2.58, 8.52, 15.75], [6.46, 8.5, 18.02], [1.26, 7.63, 17.95], [3.83, 9.42, 18.02], [-0.0, 9.46, 20.19], [2.56, 8.54, 20.19], [5.14, 7.63, 20.2], [1.28, 7.64, 22.41], [3.85, 9.47, 22.42], [6.43, 8.55, 22.42], [2.57, 8.57, 24.62], [-0.01, 9.48, 24.63], [5.14, 7.65, 24.63], [5.11, 0.64, 14.23]], "top_of_the_easiest_route_A": [[3.86, 1.38, 0.01], [6.44, 2.28, 0.08], [1.28, 0.44, 0.08], [3.84, 1.32, 26.81], [1.29, -0.52, 26.82], [6.42, 0.38, 26.88], [3.86, 4.11, 0.01], [6.44, 5.01, 0.08], [1.28, 3.16, 0.08], [3.84, 4.05, 26.81], [1.29, 2.2, 26.82], [6.42, 3.11, 26.88], [3.86, 6.83, 0.01], [6.44, 7.74, 0.08], [1.28, 5.89, 0.08], [3.84, 6.77, 26.81], [1.29, 4.93, 26.82], [6.42, 5.84, 26.88], [3.86, 9.56, 0.01], [6.44, 10.47, 0.08], [1.28, 8.62, 0.08], [3.84, 9.5, 26.81], [1.29, 7.66, 26.82], [6.42, 8.56, 26.88], [5.16, 0.4, 2.26], [2.59, 2.22, 2.26], [0.01, 1.31, 2.27], [3.89, 1.27, 4.47], [1.32, 0.35, 4.48], [6.46, 2.18, 4.48], [5.18, 0.31, 6.7], [0.04, 1.22, 6.7], [2.62, 2.13, 6.7], [1.34, 0.26, 8.92], [6.48, 2.08, 8.92], [3.92, 1.18, 8.92], [0.08, 1.11, 11.16], [2.64, 2.04, 11.15], [5.21, 0.22, 11.14], [6.52, -0.72, 13.35], [1.36, 0.12, 13.38], [3.97, 1.24, 13.36], [-0.04, 1.5, 15.72], [5.44, -0.08, 15.84], [2.46, 0.85, 15.96], [6.5, 0.59, 18.04], [1.3, -0.36, 18.0], [3.91, 1.51, 18.02], [0.01, 1.44, 20.19], [2.58, 0.54, 20.21], [5.16, -0.38, 20.2], [1.29, -0.43, 22.41], [3.87, 1.4, 22.42], [6.44, 0.48, 22.43], [2.58, 0.44, 24.62], [0.0, 1.35, 24.63], [5.15, -0.47, 24.63], [5.16, 3.13, 2.26], [2.59, 4.95, 2.26], [0.01, 4.04, 2.27], [3.88, 4.0, 4.47], [1.32, 3.08, 4.48], [6.46, 4.91, 4.48], [5.18, 3.04, 6.7], [0.04, 3.95, 6.7], [2.61, 4.86, 6.69], [1.34, 2.99, 8.92], [6.49, 4.81, 8.92], [3.91, 3.9, 8.93], [0.07, 3.85, 11.15], [2.63, 4.76, 11.15], [5.21, 2.96, 11.14], [6.5, 2.03, 13.4], [1.35, 2.87, 13.39], [3.92, 3.88, 13.39], [0.08, 4.18, 15.72], [5.18, 2.55, 15.76], [2.61, 3.39, 15.74], [6.46, 3.31, 17.98], [1.27, 2.42, 18.03], [3.88, 4.22, 17.99], [0.01, 4.17, 20.21], [2.59, 3.26, 20.21], [5.17, 2.36, 20.21], [1.29, 2.3, 22.42], [3.87, 4.13, 22.42], [6.44, 3.22, 22.42], [2.58, 3.17, 24.62], [0.0, 4.08, 24.63], [5.15, 2.26, 24.63], [5.16, 5.86, 2.26], [2.59, 7.68, 2.26], [0.01, 6.77, 2.27], [3.88, 6.72, 4.47], [1.31, 5.81, 4.48], [6.46, 7.64, 4.48], [5.18, 5.76, 6.7], [0.04, 6.68, 6.7], [2.61, 7.58, 6.69], [1.33, 5.7, 8.91], [6.5, 7.53, 8.9], [3.91, 6.62, 8.91], [0.04, 6.58, 11.14], [2.59, 7.45, 11.09], [5.21, 5.67, 11.14], [6.5, 4.75, 13.38], [1.33, 5.6, 13.38], [3.91, 6.52, 13.38], [0.07, 6.92, 15.71], [5.18, 5.21, 15.73], [2.62, 6.01, 15.74], [6.44, 6.04, 17.98], [1.32, 5.11, 17.98], [3.89, 6.95, 17.97], [0.02, 6.9, 20.21], [2.6, 5.99, 20.21], [5.16, 5.09, 20.19], [1.3, 5.03, 22.42], [3.87, 6.86, 22.41], [6.44, 5.95, 22.43], [2.58, 5.9, 24.62], [0.0, 6.81, 24.63], [5.15, 4.99, 24.63], [5.16, 8.59, 2.26], [2.59, 10.41, 2.26], [0.01, 9.5, 2.27], [3.88, 9.45, 4.47], [1.31, 8.54, 4.48], [6.46, 10.36, 4.48], [5.18, 8.49, 6.69], [0.04, 9.4, 6.7], [2.62, 10.32, 6.69], [1.33, 8.44, 8.91], [6.49, 10.27, 8.9], [3.91, 9.36, 8.9], [0.05, 9.31, 11.14], [2.63, 10.23, 11.09], [5.26, 8.37, 11.03], [6.51, 7.46, 13.36], [1.29, 8.31, 13.34], [3.95, 9.06, 13.03], [0.01, 9.67, 15.73], [5.17, 7.91, 15.72], [2.47, 8.63, 15.8], [6.45, 8.77, 17.97], [1.31, 7.82, 18.01], [3.88, 9.68, 17.99], [0.01, 9.63, 20.2], [2.6, 8.72, 20.19], [5.16, 7.82, 20.18], [1.29, 7.76, 22.42], [3.87, 9.58, 22.42], [6.44, 8.67, 22.43], [2.58, 8.63, 24.62], [0.0, 9.54, 24.63], [5.15, 7.72, 24.63], [3.56, -0.6, 14.75]]}, "notes_on_the_results": {"doubts": ["For S as an interstitial, or on a site beside an interstitial Mo atom, at the boundary: at its highest point along [1-12] the two sides have sheared by 0.4 Å, which one defect couldn't do to a wide boundary, so that barrier may depend on the cell's width."]}, "run_times": ["search for forms and paths on the learned potential PET-MAD, 27 runs (127 to 157 atoms): 3 to 2,051 s each on 8 vCPUs (AMD EPYC, Intel Xeon).", "search for forms and paths on the learned potential PET-MAD, 2 runs (155 to 157 atoms): 4,158 to 6,427 s each on 16 vCPUs (AMD EPYC, Intel Xeon).", "force constants on the learned potential PET-MAD, from which DFT's optimiser starts, 29 runs (155 to 157 atoms): 33 to 285 s each on 8 vCPUs (AMD EPYC, Intel Xeon).", "r²SCAN relaxations of forms, paths and saddles in the DFT code, 36 runs (155 to 157 atoms): 15 to 213 s each on one H100.", "r²SCAN single point, with a search for lower electronic states, in the DFT code, 26 runs (128 to 157 atoms): 33 to 72 s each on one H100.", "PBEsol stresses of the perfect crystal, for its lattice, in the DFT code (1 atoms): 5 s on 16 vCPUs (AMD EPYC).", "PBEsol single point, with a search for lower electronic states, in the DFT code, 16 runs (128 to 157 atoms): 22 to 35 s each on one H100.", "RPBE stresses of the perfect crystal, for its lattice, in the DFT code (1 atoms): 4 s on 16 vCPUs (AMD EPYC).", "RPBE single point, with a search for lower electronic states, in the DFT code, 15 runs (128 to 157 atoms): 16 to 33 s each on one H100.", "r²SCAN single point, with a search for lower electronic states, in the DFT code (156 atoms): 59 s on one H200.", "RPBE single point, with a search for lower electronic states, in the DFT code (156 atoms): 25 s on one H200.", "r²SCAN relaxations of forms, paths and saddles in the DFT code, 3 runs (128 to 129 atoms): 614 to 1,434 s each on 8 vCPUs (AMD EPYC, AMD EPYC 9755).", "r²SCAN single point, with a search for lower electronic states, in the DFT code (128 atoms): 265 s on 16 vCPUs (AMD EPYC).", "PBEsol single point, with a search for lower electronic states, in the DFT code (128 atoms): 143 s on 16 vCPUs (AMD EPYC).", "RPBE single point, with a search for lower electronic states, in the DFT code (128 atoms): 108 s on 16 vCPUs (AMD EPYC)."]}